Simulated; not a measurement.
{"fragment": "SiHCl2", "formula": "SiHCl2", "covered_by": "N*, 12 in the cell, or 9.7 a nm²", "face": "tetragonal MoSi₂(112)", "about": "Part of a network of reactions for the thermal atomic layer deposition of MoSi2 on itself. The slab was cut from the crystal at rev-vdW-DF2's lattice (a = 3.215, c = 7.867 Å), and is 8.3 Å thick, with its lowest 57% of atoms held and Si outermost. In rev-vdW-DF2 it had the lowest surface energy of 19 endings of 9 low-index faces that aren't polar, each in its smallest cell, at chemical potentials midway between those of the film's equilibria with its two neighbouring solids. In rev-vdW-DF2's tests of this slab with Cl, CO and an adatom, a finer k-mesh than the energies' moved an energy of adsorption by up to 0.02 eV (1.8%), a wider cell (where the site was the same) by 0.03 eV (2.3%), and more held layers by 0.09 eV (7.4%), where the percentages are of those energies' mean size. Its outer atoms shift off their symmetric places, in patterns that lie within 0.02 eV a cell of one another. The film is taken to be this form of the crystal, though it may grow in another, or be amorphous.", "method": "Plane-wave PAW DFT in our DFT code. rev-vdW-DF2 made the structures and vibrations, from starts that learned potentials proposed, and r²SCAN+rVV10, optB88-vdW and RPBE are single points on those structures. optB88-vdW is close kin to rev-vdW-DF2, so their agreement shows little. RPBE has no dispersion, so it binds large fragments too weakly, to the slab and to each other. A star marks what is adsorbed. Energies are electronic, with no zero-point energy unless they say so. PET-MAD ran with D3 dispersion. The slab is Mo24Si60, with its lowest 48 atoms held, in a cell of 1.24 nm² by 25 Å, with a dipole correction. Its k-mesh is 2×2 shifted for structures and 3×3 for energies, which are extrapolated from a Gaussian smearing of 0.2 eV. Each energy had a search for lower electronic states. rev-vdW-DF2's also tested for a magnet, and the other methods have spin only where it found one. In a bond or a structure the slab's atoms are marked (s) and the layer's (l), and z is from the slab's highest atom under the layer alone. Atoms count as bonded within 1.22 times the sum of their covalent radii plus 0.1 Å, and hollows of different stacking aren't told apart. Wavenumbers are with the slab held still, so by the reduced mass the stretch of a bond to one of its atoms is too low, by up to about half where that atom is much the lighter. The layer is held still too, so the stretch of a heavy atom's bond to one of its light atoms can be several times too low. The layer's copies are spectators, and whatever the equation names is added to them. Every structure has that same count, which stay whole on the slab but are arranged anew, and its energy is taken against the layer alone, as its own search arranged it, which needn't be the lowest way. What is added can squeeze the spectators into the rest of a small cell, which can cost more than on a wide face at this coverage. Only a metal atom that is added, bare or in a complex, may bond to spectators, and not if one of its ligands is their like. Any other bond to one counts as another species, and so as another step. Whether such a layer would form, or last at a process's temperature, isn't tested here.", "the_layer_alone_in_rev-vdW-DF2": {"copies_by_their_bonds": {"N to 1 Mo and 2 Si": 8, "N to 3 Si": 2, "N to 1 Mo and 3 Si": 1, "N to 2 Mo and 2 Si": 1}, "it_rebuilds_the_face": "It moves atoms of the slab by up to about 1.6 Å."}, "known_errors": ["Against 9 binding energies of H, O and small molecules on Ru, Rh and Ir, derived from measurements, the mean absolute error was 0.33 eV (29% of the mean size) in rev-vdW-DF2, 0.49 (43%) in r²SCAN+rVV10, 0.33 (29%) in optB88-vdW and 0.29 (25%) in RPBE. In rev-vdW-DF2, all of them were too strong. RPBE's error is mostly that of NH₃ and two alkanes, which it binds too weakly or not at all. In rev-vdW-DF2, 7 differences between them of over 0.2 eV (0.61 on average) were 25% off, and 100% had the right sign. So rev-vdW-DF2 missed our pass mark (0.2 eV and 25%, with differences under 50% off and 85% right in sign). Trends between faces are barely tested. No measured case had a halogen, a precursor or a large ligand, or was on Mo or a compound.", "That check is of clean faces. Among spectators only two values were checked, water's binding among O on Ru and CO's barrier to burning among O on Rh (with 0.44 of a layer, against the measured 0.5), and the mean absolute error was 0.18 eV (20% of the mean size) in rev-vdW-DF2, 0.33 (37%) in r²SCAN+rVV10, 0.18 (21%) in optB88-vdW and 0.27 (30%) in RPBE. These are too few for a pass.", "A lower arrangement may exist. A fragment that is no step's reactant has seldom had such a start.", "Of 161 random states and tops on covered faces, a search twice as long from another seed found one lower by over 0.1 eV for 29 (18%), by 1.12 eV at most, and only a higher one for 25. It found one for 1 of the 2 that had none.", "In 14 random cases with no spin in the narrower cells, VASP's r²SCAN+rVV10 gave the saddles' heights over their two ends within 0.008 eV of this program's on average (1.0% of their mean size), and 0.04 eV at worst."], "search": "The learned potential PET-MAD relaxed 68 starts, and then 48 changes to the lowest. Some were set aside, as it bonded to a spectator (11 starts); it broke up (7 starts); two spectators came within bonding distance (3 starts); one of the slab's atoms left its site (3 starts). Another learned potential relaxed the lowest again. DFT relaxed 3 of the proposed structures.", "reaction": "2 HCl(g) + SiH4(g) → SiHCl2* + 2.5 H2(g)", "its_energy_eV": {"covered": {"rev-vdW-DF2": -2.69, "r²SCAN+rVV10": -2.82, "optB88-vdW": -2.9, "RPBE": -1.74, "range": "1.16 eV, 46% of their mean size (0.21 eV without RPBE)", "signs": "agree"}}, "in_rev-vdW-DF2": {"bonded": "Si to 1 Si; Cl to 1 Si", "bonds_to_the_slab_Å": {"Si2–Si(s)": [2.37], "Cl4–Si(s)": [2.46]}, "own_bonds_Å": {"Cl1–Si2": 2.05, "Si2–H3": 1.49, "Si2–Cl4": 2.18}, "bader_charge_e": -0.38, "bader_charges_e": {"Cl1": -0.73, "Si2": 1.68, "H3": -0.61, "Cl4": -0.72}, "work_function_eV": {"the_layer_alone": 5.07, "with_it": 4.79}, "wavenumbers_cm-1": "24 52 72 114 161 185 292 410 542 688 745 2167", "to_the_nearest_spectators_Å": ["Cl4–N(l) 3.15", "Si2–N(l) 3.28", "Cl4–N(l) 3.29"], "structure_Å": "Cl1 0.00 0.00 3.55; Si2 -1.19 -1.37 2.60; H3 -1.52 -2.44 3.57; Cl4 -3.12 -0.39 2.33; Si(s) -0.57 -1.80 0.35; Si(s) -3.55 -1.08 0.01; N(l) -4.69 0.09 -0.36; N(l) -1.94 -1.23 -0.60; N(l) -3.98 -2.72 0.18"}, "notes": ["So that value says nothing of the layer's effect, and isn't given."], "notes_on_the_results": {"doubts": ["SiHCl2*, with the layer, moves an atom of the slab by about 1.53 Å, so it doesn't simply lie on the face as that was cut."]}, "run_times": ["a search for a fragment's layers with the learned potential PET-MAD (102 atoms): 1,936 s on 16 vCPUs (AMD EPYC).", "anneals by molecular dynamics, and relaxations with a learned potential, and not DFT (96 atoms): 38 s on one shared H100.", "relaxations with a learned potential, and not DFT, 2 runs (96 to 100 atoms): 1 to 2 s each on one shared H100.", "rev-vdW-DF2 relaxation of a slab in our DFT code, 8 runs (96 to 100 atoms): 94 to 207 s each on 16 vCPUs (AMD EPYC, Intel Xeon).", "rev-vdW-DF2 single point on a slab in our DFT code, with a search for lower electronic states, 4 runs (96 to 100 atoms): 29 to 559 s each on 16 vCPUs (AMD EPYC, Intel Xeon).", "a search for a fragment's poses with the learned potential PET-MAD (88 atoms): 485 s on 16 vCPUs (AMD EPYC).", "a search for a fragment's poses among spectators with the learned potential PET-MAD (100 atoms): 619 s on 16 vCPUs (AMD EPYC).", "r²SCAN+rVV10 single point on a slab in our DFT code, with a search for lower electronic states, 2 runs (96 to 100 atoms): 255 to 1,078 s each on 16 vCPUs (Intel Xeon).", "optB88-vdW single point on a slab in our DFT code, with a search for lower electronic states, 2 runs (96 to 100 atoms): 113 to 136 s each on 16 vCPUs (Intel Xeon).", "RPBE single point on a slab in our DFT code, with a search for lower electronic states, 2 runs (96 to 100 atoms): 49 to 57 s each on 16 vCPUs (AMD EPYC, Intel Xeon).", "rev-vdW-DF2 force constants of an adsorbate by finite differences in our DFT code (100 atoms): 337 s on 16 vCPUs (AMD EPYC)."]}